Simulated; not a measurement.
{"formula": "Na3NbF7", "space_group": "Cm", "property": "band gap", "method": {"name": "HSE06, without phonons or spin–orbit coupling", "program": "dft", "known_error": "In our one test on a magnet of a 4d or 5d metal HSE06's gap was about 2 eV wider than the measured one, and in 44 magnetic insulators of 3d metals it missed by 0.7 eV on average."}, "notes": ["The least direct gap is taken within one spin.", "HSE06's band edges were sought on its k-mesh, at points where the ground state's bands lie at or near their edges, and where its own levels pointed to a narrower gap. So a place that symmetry doesn't fix is usually taken from those bands, and is only rough.", "An atomic sphere holds only a third to three quarters of a 4d or 5d ion's spin.", "Coordinates of k are in the reciprocal axes of the conventional cell.", "The remaining notes are on the crystal's structure and ground state.", "r²SCAN can choose the wrong magnetic order, or give one to a crystal that really has none."], "caution": "The crystal's structure or ground state is in some doubt; see the notes after the results.", "values": {"band_gap_eV": 2.23, "gap_type": "indirect", "valence_top_at": "zone-boundary point k = (1, 0, −0.5)", "conduction_bottom_at": "Γ", "least_direct_gap_eV": 2.28, "least_direct_gap_at": "near k = (0.65, 0, −0.19)", "sizes_of_the_largest_moments_within_atomic_spheres_μB": {"Nb": 0.51}}, "structure": {"cell": {"a": 7.455, "b": 7.845, "c": 6.102, "beta": 123.83}, "sites": [["Na", "2a", 0, 0, 0], ["Na", "4b", 0.0279, 0.2716, 0.5732], ["Nb", "2a", 0.4773, 0, 0.0371], ["F", "2a", 0.1526, 0, 0.7628], ["F", "2a", 0.3591, 0, 0.2778], ["F", "2a", 0.6572, 0, 0.8826], ["F", "4b", 0.1811, 0.3382, 0.3244], ["F", "4b", 0.3982, 0.2322, 0.8457]], "relaxed_in": "r²SCAN", "starting_structure": "a calculated one from the Alexandria database"}, "ground_state": {"method": "r²SCAN", "program": "dft", "energy_above_hull_meV_per_atom": 8, "band_gap_eV": 0.66, "magnetic_order": "ferromagnetic", "kind_of_order_is_decided_in_this_method": false}, "notes_on_the_results": {"notes": ["Both edges belong to the majority spin.", "The remaining notes are on the crystal's structure and ground state.", "The magnetic order is undecided, since the lowest states are too close to rank with confidence.", "The gap depends on the order: in r²SCAN and on the same k-points, another state, with opposed spins and no net moment, has a gap that is 0.05 eV wider."]}, "run_times": {"this_property": ["HSE06 single point with band energies (11 atoms, 48 k-points, bands at 3 k-points, spin-polarised): 44 s on 16 vCPUs (Intel Xeon)."]}}